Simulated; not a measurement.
{"kind": "the pinning of a ferroelectric domain wall by a point defect", "material": "Hf₀.₅Zr₀.₅O₂ (ordered, in planes that alternate along c)", "phase": "the polar orthorhombic phase (Pca2₁), with its long axis a, its polar and spacer layers of oxygen stacked along b, and its polar axis c. Its non-polar parent is taken as the cubic fluorite", "condition": "on its own relaxed lattice", "wall": "180° wall on (010), with the tetragonal pattern kept and the polar layers in register", "domains": "B is A under the operation (−a,b,−c) about a cation's site of the cubic fluorite. The tetragonal pattern is the oxygen columns' alternating shift along a.", "route": "As the wall moves, each oxygen stays within its own tetrahedron of cations.", "defect": "La in place of Hf paired with a vacancy of O, with a charge of +1", "site": "at (0, 0, 0) and (0.25, −0.25, 0.25) of the non-polar parent's cell. The oxygen's site has 3 cation neighbours in A and 3 in B", "method": "Plane-wave PAW DFT at 0 K, with no applied field and no zero-point energy, in our DFT code, whose builds are named with the runs below. The main method is r²SCAN+rVV10, on whose forces the structures were relaxed. The periodic cell has 216 sites and two walls, and is 45 Å long. Its vectors are held at the clean cell's, midway through a step. The defect repeats every 7.3 Å along the wall, one to 53 Å², and every energy is for that area. A uniform background balances its charge, with no correction. Its images make a charged sheet, whose field can attract a wall that is more polarisable than a domain. One wall was put at 4 places, 5.0 Å apart. At each, the defect began on its own site, wherever the switching had carried that, and its diffusion wasn't searched. Deep in a domain the defect lies 13.3 Å or more from either wall. Each time DFT relaxed it, the learned potential PET-MAD then relaxed 11 shaken copies, and DFT tried the lowest other forms that it found, and those from the wall's other places, if any. PET-MAD also relaxed up to 22 starts each time with one nearby oxygen moved by about 1 Å. DFT tried up to three low forms from those, and any like forms from the other places, short of a hop, which lowered 1 of the 6 structures, by up to 0.04 eV. Switching carries one part of the defect along, and a wall that leaves it behind wasn't calculated. A wall's stated distance leaves out any slide or lean of under a fifth of a step. At its lowest place, the host's moves and any empty site count from a clean cell whose wall lies only about there, which can shift them by 0.1 Å or more. A climbing elastic band joins each place to the next. It began on the clean wall's path, and on another too where PET-MAD found a lower one from other orders of the moving rows. The values in r²SCAN, PBEsol, LDA and HSE06 are single points on the main method's structures, stretched to each one's own lattice, which tend to agree better than separate relaxations would. At this wall the LDA can favour the form halfway through a step, where it usually has no point. So its barriers, which count from a band's ends, can lie far under its highest climbs, as they did by 21 to 69% in three alloys that are rich in Zr. Our DFT code's energies are on a shifted 2×2×1 k-mesh, at a cutoff of 540 eV (510 in HSE06). Its search for lower electronic states was on for each of those points, which were closed shells, without spin.", "numerical_checks": "For 55 cases in AlN, GaN and ZnO, a cell of 1.5 or 2 times the area, with longer columns, changed 54 bindings by 0.012 eV on average (7% of their mean size, and 0.15 eV at most, though some under 0.04 eV rose by half or more), and one by 0.22 eV, or 46% (GaN's N vacancy with a charge of +3, which took another form in the wider cell). But the barrier through the defect, less the clean wall's, fell in 46 of the 47 that have one, on average by about 100% of its mean size, and in nine enough to change its sign. For three defects in PbTiO₃, at 2.25 times the area, those two changes were 27% and 87%. For six at HfO₂'s Pbca wall, at twice the area, they were 7% and 104%, and for a charged vacancy the second changed sign. At another of HfO₂'s (010) walls three bindings fell by 8 to 38%, most for a charged vacancy that had held the wall partway through a step. So barriers, and such bindings, hold only for the cell that is named. Other walls of fluorites, and the niobates, hadn't been compared so. In 16 cases VASP's bindings on the same structures differed by 4% on average. Three times as many shaken copies changed none of 15 defects in AlN, HfO₂ and PbTiO₃ by over 1 meV, but shakes can miss a lower form altogether. Only fluorites can have had such starts, and the method says if they did. ", "series": ["The 180° wall on (010), with the tetragonal pattern kept and the polar layers in register, moving so that each oxygen stays within its own tetrahedron of cations, in Hf₀.₅Zr₀.₅O₂ (ordered, in planes that alternate along c), on its own relaxed lattice, with a defect at (0, 0, 0) and (0.25, −0.25, 0.25) of the non-polar parent's cell, in a supercell of 216 sites, changing the defect", "The 180° wall on (010), with the tetragonal pattern kept and the polar layers in register, moving so that each oxygen stays within its own tetrahedron of cations, with La in place of a cation paired with a vacancy of O, with a charge of +1, at (0, 0, 0) and (0.25, −0.25, 0.25) of the non-polar parent's cell, in a supercell of 216 sites, changing the crystal"], "lab_check": "No measured wall energy, barrier or binding energy was found for HfO₂ or ZrO₂, so these values are unchecked. Of the first twelve 180° walls calculated in Hf₀.₅Zr₀.₅O₂, the main method's lowest is the one that is locally Pbca, which is the one that has been imaged (PMC8814215). That is a weak test, since earlier calculations agree. A preprint's line scans find more La at two of HfO₂'s walls than in the domains (arXiv:2603.15041), and our mark, set beforehand, was that La paired with a vacancy binds by over 0.05 eV at more than half of the walls. It does so at four of the six that were calculated, one of them by only 0.07 eV, and the other two give no binding, since the vacancy hops. That too is weak, as it tests only a sign, and our rule for telling a hop was settled after those runs.", "doubts": ["Some of these results are doubtful; see the notes after them."], "frame": "The wall lies in the xy plane, with the domain A above it and B below, and a step moves it upwards, so that B grows. From the non-polar parent, A's cations are shifted against its anions towards +x, and B's towards −x, and at a 90° wall both towards +z as well. A row is a line of atoms along x.", "clean_wall's_barrier_eV": {"r²SCAN+rVV10": 0.141, "r²SCAN": 0.158, "PBEsol": 0.127, "LDA": 0.08, "HSE06": 0.145}, "barrier_of_the_step_through_the_defect_upwards_and_downwards_eV": {"r²SCAN+rVV10": [1.507, 0.039], "r²SCAN": [1.396, 0.019], "PBEsol": [1.312, 0.025], "LDA": [1.464, 0.038]}, "as_the_wall_passes": {"states": ["defect deep in A", "wall 6.6 Å below the pair's middle, in a changed form", "top of band 1", "wall 1.8 Å below the pair's middle, in a changed form", "top of band 2", "wall 1.9 Å above the pair's middle", "top of band 3", "wall 6.9 Å above the pair's middle", "defect deep in B"], "energies_eV": {"r²SCAN+rVV10": [0.0], "r²SCAN": [0.0], "PBEsol": [0.0], "LDA": [0.0], "HSE06": [0.0]}}, "in_r²SCAN+rVV10": {"clean_wall_energy_mJ_per_m2": 368, "single_domain": {"lattice_Å": {"a": 5.251, "b": 5.039, "c": 5.063}, "change_of_polarisation_as_the_wall_passes_by_Berry_phases_µC_per_cm2": 107.8}, "deep_in_A": {"La in place of Hf": {"distances_to_the_nearest_counter_ions_Å": [2.21, 2.25, 2.36, 2.36, 2.4, 2.44, 3.02, 3.18], "Bader_charge": 2.11}, "a vacancy of O": {"distances_of_the_nearest_counter_ions_from_the_empty_site_Å": [2.15, 2.34, 2.39, 3.28]}, "from_the_first_part_to_the_second_Å": [0.7, 1.81, -0.93], "furthest_move_of_a_host_atom": "Hf, by 0.30 Å"}, "deep_in_B": {"La in place of Hf": {"distances_to_the_nearest_counter_ions_Å": [2.23, 2.31, 2.38, 2.39, 2.4, 2.44, 2.45, 3.39], "Bader_charge": 2.14}, "a vacancy of O": {"distances_of_the_nearest_counter_ions_from_the_empty_site_Å": [2.33, 2.38, 2.39, 3.22]}, "from_the_first_part_to_the_second_Å": [1.84, 2.05, -1.67], "furthest_move_of_a_host_atom": "O, by 0.31 Å"}, "at_the_lowest_of_the_wall's_places": {"La in place of Hf": {"distances_to_the_nearest_counter_ions_Å": [2.33, 2.41, 2.47, 2.47, 2.47, 2.48, 2.56, 2.9], "Bader_charge": 2.15}, "a vacancy of O": {"distances_of_the_nearest_counter_ions_from_the_empty_site_Å": [2.16, 2.24, 2.26, 2.66]}, "from_the_first_part_to_the_second_Å": [1.11, 1.63, -1.09], "furthest_move_of_a_host_atom": "O, by 1.19 Å"}}, "from_the_last_filled_level_to_the_first_empty_one_on_the_k-mesh_deep_in_A_deep_in_B_and_at_the_lowest_place_eV": {"about": "The charged sheet bends the bands across this cell, which can narrow these by 1 eV or more, and in a squat cell its images can widen them. So they're neither the crystal's gap nor a lone defect's level.", "r²SCAN+rVV10": [3.04, 3.05, 3.82], "HSE06": [4.07, 4.08, 4.88], "with_the_walls_and_no_defect": {"r²SCAN+rVV10": 4.5, "HSE06": 5.62}}, "structure_in_r²SCAN+rVV10": {"about": "The atoms within 3.9 Å of the first-named part of the defect at the lowest of the wall's places, in Å from it.", "atoms": ["La 0.000 0.000 0.000", "O -1.492 -1.147 1.379", "O 1.143 -1.559 1.445", "O -1.732 1.173 -1.308", "O -1.270 -1.767 -1.169", "O 1.269 1.359 1.627", "O 1.344 -1.692 -1.224", "O -1.335 1.499 1.594", "O 0.831 0.811 -2.660", "O 2.818 0.832 -0.655", "Zr 2.517 -0.255 -2.330", "Zr 2.345 -0.090 2.732", "Hf -0.211 2.581 -2.510", "Hf -0.218 -2.385 2.757", "Zr 2.515 -2.637 0.280", "Zr 2.484 2.661 0.345", "Zr -2.547 2.614 0.280", "Zr -2.579 -2.590 0.345", "Zr -2.825 -0.312 -2.333", "Hf -0.035 -2.729 -2.515", "Zr -2.724 -0.017 2.647", "O 0.581 -0.655 3.703", "O 1.305 3.421 -1.250", "Hf -0.129 2.791 2.689"]}, "notes_on_the_results": {"doubts": ["In 2 of the 6 relaxed structures, which are marked below, a host atom lies over 1 Å from its place in the clean cell, so the defect has changed its form there. Any value that rests on them includes that change, which in so narrow a cell can take in a whole layer of oxygen. Such a layer can be half reversed, so the wall's stated distances are then only nominal, a lower form at one place may have been refused as another's, and one step's barrier isn't like for like with other defects'.", "Deep in A the search also found a form that is 0.81 eV lower in r²SCAN+rVV10. It isn't counted, since an atom had hopped or too much of the host had moved, so the form that is counted is only metastable.", "A changed form is counted elsewhere, and may be much like one that runs on into a hop in a domain. So no binding, highest climb or difference between the domains is given.", "From 1 of its places all or part of the flat wall leant or moved, as it relaxed or in the search for lower forms."]}, "run_times": ["r²SCAN+rVV10 relaxation of the unit cell in our DFT code, with starts or steps proposed by the learned potential PET-MAD, and its Berry phases (12 atoms): 55 s on 8 vCPUs (AMD EPYC).", "r²SCAN+rVV10 relaxations and elastic bands of a clean wall in our DFT code, with starts or steps proposed by the learned potential PET-MAD (108 atoms): 3,581 s on 8 vCPUs (AMD EPYC).", "r²SCAN+rVV10 single points in our DFT code, with a search for lower electronic states (108 atoms): 784 s on 8 vCPUs (AMD EPYC).", "r²SCAN+rVV10 relaxations and elastic bands of the clean wall in the defect's cell, in our DFT code, with starts or steps proposed by the learned potential PET-MAD (216 atoms): 1,965 s on 32 vCPUs (AMD EPYC).", "r²SCAN+rVV10 relaxations of the defect with the wall at one place, in our DFT code, with starts or steps proposed by the learned potential PET-MAD, 6 runs (215 atoms): 420 to 601 s each on 16 vCPUs (AMD EPYC).", "r²SCAN+rVV10 relaxations in our DFT code, where the defect's forms at the wall's places differed, from each other's, 2 runs (215 atoms): 1,846 to 3,129 s each on 16 vCPUs (AMD EPYC, Intel Xeon).", "a search by the learned potential PET-MAD for forms of the defect with one anion moved far, and r²SCAN+rVV10 relaxations in our DFT code of any low ones, 6 runs (215 atoms): 263 to 2,006 s each on 16 vCPUs (AMD EPYC).", "r²SCAN+rVV10 elastic bands of one step of the wall, in our DFT code, with starts or steps proposed by the learned potential PET-MAD, 3 runs (215 atoms): 1,502 to 3,587 s each on 16 vCPUs (AMD EPYC, Intel Xeon).", "r²SCAN+rVV10 single points in our DFT code, with a search for lower electronic states, 2 runs (215 to 216 atoms): 1,004 to 2,311 s each on 16 vCPUs (AMD EPYC).", "r²SCAN relaxation of the unit cell in our DFT code, with starts or steps proposed by the learned potential PET-MAD, and its Berry phases (12 atoms): 61 s on 8 vCPUs (AMD EPYC).", "r²SCAN single points in our DFT code, with a search for lower electronic states, 2 runs (215 to 216 atoms): 987 to 2,211 s each on 16 vCPUs (AMD EPYC).", "PBEsol relaxation of the unit cell in our DFT code, with starts or steps proposed by the learned potential PET-MAD, and its Berry phases (12 atoms): 62 s on 8 vCPUs (AMD EPYC).", "PBEsol single points in our DFT code, with a search for lower electronic states, 2 runs (215 to 216 atoms): 329 to 905 s each on 16 vCPUs (Intel Xeon).", "LDA relaxation of the unit cell in our DFT code, with starts or steps proposed by the learned potential PET-MAD, and its Berry phases (12 atoms): 55 s on 8 vCPUs (AMD EPYC).", "LDA single points in our DFT code, with a search for lower electronic states, 2 runs (215 to 216 atoms): 239 to 506 s each on 16 vCPUs (AMD EPYC).", "HSE06 relaxation of the unit cell in our DFT code, with starts or steps proposed by the learned potential PET-MAD (12 atoms): 60 s on 8 vCPUs (AMD EPYC).", "HSE06 single points in our DFT code, with a search for lower electronic states (216 atoms): 147 s on one H200.", "HSE06 single points in our DFT code, with a search for lower electronic states (215 atoms): 7,823 s on 32 vCPUs (Intel Xeon)."]}